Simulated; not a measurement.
{"formula": "BaRhAl6", "space_group": "P4/mmm", "property": "electric field gradients and quadrupole couplings", "method": {"name": "r²SCAN", "program": "dft", "known_error": "In our tests on 74 crystals, 83 quadrupole couplings of various elements lay typically 10% from the measured ones, and within 25% four times in five, though small ones can be far off."}, "notes": ["The gradients are for atoms at rest. Vzz is the tensor's principal value of largest size. A coupling is the size of eQVzz/h, for the isotope's tabulated quadrupole moment Q (Stone, IAEA, INDC(NDS)-0833, 2021). A site's number counts its element's sites in the structure's order."], "caution": "Some of these results are doubtful; see the notes after them.", "structure": {"cell": {"a": 4.369, "c": 8.578}, "sites": [["Ba", "1a", 0, 0, 0], ["Rh", "1b", 0, 0, 0.5], ["Al", "2h", 0.5, 0.5, 0.1554], ["Al", "4i", 0, 0.5, 0.3431]], "relaxed_in": "r²SCAN", "starting_structure": "a guess, made by putting other elements into a known structure and scaling its cell"}, "values": {"sites": {"Ba": {"Vzz_1e21_V_per_m2": 5.88, "asymmetry": 0.0, "isotope": "137Ba", "quadrupole_coupling_size_MHz": 33.6, "highest_NQR_line_MHz": 16.8}, "Rh": {"Vzz_1e21_V_per_m2": 1.04, "asymmetry": 0.0}, "Al1": {"Vzz_1e21_V_per_m2": -0.81, "asymmetry": 0.0, "Vzz_axis": "along c (towards a neighbouring Al)", "isotope": "27Al", "quadrupole_coupling_size_MHz": 2.85, "highest_NQR_line_MHz": 0.856}, "Al2": {"Vzz_1e21_V_per_m2": 2.21, "asymmetry": 0.15, "Vzz_axis": "at right angles to c", "isotope": "27Al", "quadrupole_coupling_size_MHz": 7.83, "highest_NQR_line_MHz": 2.34}}}, "ground_state": {"method": "r²SCAN", "program": "dft", "energy_above_hull_meV_per_atom": 82, "magnetic_order": "none"}, "notes_on_the_results": {"notes": ["By Löwdin's projections, Al1's p orbital along the axis of Vzz holds 0.77 electrons, and the two across it 0.73 each on average; Al2's p orbital along the axis of Vzz holds 0.59 electrons, and the two across it 0.72 each on average. These counts move charge from anions to cations, so they compare only between sites with like neighbours, and to about 0.03 electron. In our tests an imbalance of under 0.2 electron followed the gradient poorly.", "At Ba and Rh, a coarser mesh of k-points may change the gradient by up to a quarter, or by 0.04 × 10²¹ V/m² where it is small."]}, "run_times": {"this_property": ["r²SCAN single point with electric field gradients (8 atoms, 2,366 k-points): 4 s on 16 vCPUs (AMD EPYC).", "r²SCAN single point with electric field gradients (8 atoms, 1,152 k-points): 8 s on 4 vCPUs (AMD EPYC).", "r²SCAN single point (8 atoms, 512 k-points): 7 s on 4 vCPUs (AMD EPYC).", "Together these used 2.1 vCPU-minutes."]}}